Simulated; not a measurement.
{"formula": "SrCrAsO6", "space_group": "P312", "property": "orbital make-up of the electronic states", "method": {"name": "r²SCAN+U (U = 1 eV on Cr), with Löwdin's projections of the states", "program": "our DFT code", "known_error": "In our tests on eleven compounds of Cr to Ni, VASP's U, which acts on other orbitals than our DFT code's, gave the d states 1 to 9 points more of the valence edge, in one made the lowest empty state another band's, and moved the d states' centre up by up to 0.4 eV and the anion's p down by up to 0.6 in the five where those were compared, while another choice of orbitals often changes a share by 10 to 60% of itself."}, "notes": ["Our DFT code projects the states on free atoms' orbitals, made orthogonal by Löwdin's method, and our own script averages over energy, so counts and shares are approximate.", "A shell's centre is the mean energy of the middle 80% of its filled states, over all its element's atoms, and its marks are the means around their 10% and 90% points. Its count includes its share of the bonds, so a formally empty shell has one too.", "What a shell has below the lowest energy that is counted, as in the 2s bands of N, O and F, is left out, so its count can be short.", "Energies are from the valence-band top, and states are counted down to −12 eV, or −17 for As 4s. A shell may have gaps between its marks, so its centre is a mean and needn't be a level. Weight in a distant band can pull a mark far out, and the centre too.", "The U lowers the filled states of the shell that it acts on and raises the empty ones, so these figures depend on its size.", "The shares of the highest filled and the lowest empty state are means over any states that are degenerate with them. Those within 0.3 eV can differ, since a flatter band nearby can outweigh that state.", "The rest of the states lies in shells that aren't named, such as most elements' outer s, or in no orbital, as between the atoms. Most metals' empty p shells aren't projected on, so their neighbours' counts and shares take in part of that weight.", "The empty d shell of Sr is projected on for the shares, and not for the counts.", "The d shell of Sr is wide enough to take in part of the neighbours' states, so its weight in the filled states can be too high.", "The remaining notes are on the crystal's structure and ground state.", "r²SCAN+U can choose the wrong magnetic order, or give one to a crystal that really has none."], "caution": "The crystal's structure or ground state is in some doubt; see the notes after the results.", "values": {"filled_shells": {"Cr 3d": {"electrons_per_atom": 3.8, "centre_eV": -3.7, "lower_mark_eV": -6.1, "upper_mark_eV": -1.0}, "As 4s": {"electrons_per_atom": 0.6, "centre_eV": -9.25, "lower_mark_eV": -9.6, "upper_mark_eV": -6.5}, "As 4p": {"electrons_per_atom": 1.1, "centre_eV": -5.68, "lower_mark_eV": -6.2, "upper_mark_eV": -3.1}, "O 2p": {"electrons_per_atom": 4.9, "centre_eV": -2.91, "lower_mark_eV": -6.0, "upper_mark_eV": -1.1}}, "shares_within_0.3_eV_of_the_valence_band_top_percent": {"O 2p": 59, "Cr 3d": 37, "Sr 4d": 1, "As 4p": 1, "the rest": 2}, "shares_within_0.3_eV_of_the_conduction_band_bottom_percent": {"Cr 3d": 59, "O 2p": 34, "Sr 4d": 1, "As 4p": 1, "the rest": 4}, "shares_of_the_highest_filled_state_percent": {"O 2p": 64, "Cr 3d": 33, "As 4p": 1, "the rest": 2}, "shares_of_the_lowest_empty_state_percent": {"Cr 3d": 66, "O 2p": 26, "Sr 4d": 1, "the rest": 8}, "other_spins_edge_below_the_valence_band_top_eV": 0.91, "other_spins_edge_above_the_conduction_band_bottom_eV": 1.08, "top_and_bottom_have_opposite_spins": false}, "structure": {"cell": {"a": 4.93, "c": 5.366}, "sites": [["Sr", "1a", 0, 0, 0], ["Cr", "1d", "1/3", "2/3", 0.5], ["As", "1f", "2/3", "1/3", 0.5], ["O", "6l", 0.3971, 0.0044, 0.6956]], "relaxed_in": "r²SCAN+U (U = 1 eV on Cr)", "starting_structure": "a calculated one from the Alexandria database"}, "ground_state": {"method": "r²SCAN+U", "program": "our DFT code", "energy_above_hull_meV_per_atom": 113, "magnetic_order": "ferromagnetic", "kind_of_order_is_decided_in_this_method": false}, "notes_on_the_results": {"notes": ["The remaining notes are on the crystal's structure and ground state.", "The magnetic order is undecided, since the lowest states are too close to rank with confidence.", "The gap depends on the order: in r²SCAN+U and on the same k-points, another state, with opposed spins and no net moment, has a gap that is 0.22 eV wider.", "The electrons with a U may settle in several states, and this is the lowest that a search found in this cell.", "In our tests on oxides of tetravalent or pentavalent Cr, so narrow a gap in r²SCAN with a U was typically a quarter of HSE06's. So it may be several times too narrow, though the only one that we could set against measurement was too wide."]}, "run_times": {"this_property": ["Our DFT code, r²SCAN+U single point with density of states, 2 runs (9 atoms, 294 k-points, 1,859-point k-mesh for the density of states, spin-polarised): 33 to 34 s each on 16 vCPUs (AMD EPYC).", "Of these, the runs added for the analysis of the shells (methods run: r²SCAN+U) used 9.1 vCPU-minutes.", "Of these, the runs added for the analysis of the band edges (methods run: r²SCAN+U) used 8.8 vCPU-minutes.", "A calculation may also rest on runs that weren't added for it."]}}